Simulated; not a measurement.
{"formula": "Cd2OS", "space_group": "I-42d", "property": "barrier to an ion's migration", "of": {"ion": "Cd", "charge": 2, "mechanism": "interstitial", "path": "the easiest"}, "method": {"name": "HSE06 in a supercell, on paths from nudged elastic bands in the learned potential PET-MAD", "program": "The DFT code, with UPET 0.3.1 and ASE 3.30 for the paths", "known_error": "In our tests on 21 barriers of charged defects in insulators, nearly all of them vacancies, HSE06 missed the measured one by 0.16 eV on average and was too low in 17, where r²SCAN missed by 0.13 eV."}, "notes": ["The barrier is the least energy, above the lowest form of one isolated interstitial, at which the hops that were found join into an endless path. The energy to make the interstitial, its binding to other defects, and zero-point motion are left out.", "The potential's own figures, the hops' lengths and the size corrections come from structures that the learned potential PET-MAD relaxed and DFT didn't. The potential was trained on r²SCAN, and has no notion of charge.", "Each energy has its own size correction, for the strain between the defect and its periodic copies, which the potential finds in a cell of 320 atoms.", "HSE06 samples the supercell's whole zone with a mesh of 9 k-points.", "The search follows a limited number of forms and hops, and can miss a lower path.", "Fixed settings of the search for hops, unless a run says otherwise: BFGS relaxes the defect's forms to 0.015 eV/Å or for 150 steps, whichever comes first. Each hop is first relaxed halfway along, in up to 5 of the roomiest ways past the atoms in between. Only hops that may bear on a barrier, and a few more, get a band, by one of those ways. Another way gets one only if its middle lies below that band's top, so a lower way can be missed. A band starts with 5 to 9 images between its ends, and has springs of 1 eV/Å² and the improved tangent. FIRE moves it to 0.3 eV/Å or for 25 steps, and then, with its top image climbing and looser limits for the others, to 0.04 eV/Å or for 80 steps. A band that passes a resting place is split there. A top image that hasn't settled is then moved on its own, by BFGS. A hop is given up if its ends relax to other places, if over 0.12 eV/Å is left on its top image, or if an atom jumps over 2.2 Å between images. In a larger cell BFGS relaxes each form and saddle to 0.01 eV/Å or for 110 steps, with a saddle kept from moving along its unstable mode, or along its band if none is found. It counts as lost there if its fastest atom's distance to one of its 4 nearest neighbours changes by over 0.3 Å. Any band still running 120 minutes into the search is stopped, and so is any relaxation at 180 minutes.", "Fixed settings of the denser bands in PET-MAD: up to 12 hops that still have no saddle, and may decide the easiest path or the barrier that was asked for, get such bands from two starts, and keep the lower. Those have 7 to 35 images between their ends, whatever number the run has set, and springs of 5 eV/Å². FIRE moves them whole for up to 250 steps, and only then do their top images climb, by BFGS. They are given up 220 minutes into the search, and in this potential the search's other two limits on time are 180 minutes longer than usual.", "Fixed settings of DFT's correction of a hop: it takes up to 10 quasi-Newton steps, which start from the potential's force constants and move no atom over 0.2 Å. They end once the next is predicted to change the energy by under 0.02 eV, or 0.06 after the last that is allowed, and that change is added. A saddle whose first forces reach 0.15 eV/Å (rms) is also tested by a step off it, if any step is left. HSE06 takes its own such steps after the semilocal functional's, from that one's geometry and force constants wherever it has settled the cell.", "The remaining notes are on the crystal's structure and ground state.", "The gap of an oxide of Zn, Cd, In or tetravalent Sn in r²SCAN is often half the real one."], "caution": "Some of these results are doubtful; see the notes after them.", "structure": {"cell": {"a": 5.477, "c": 10.806}, "sites": [["Cd", "8d", 0.1973, 0.25, 0.125], ["O", "4a", 0, 0, 0], ["S", "4b", 0, 0, 0.5]], "relaxed_in": "r²SCAN", "starting_structure": "a calculated one from the Alexandria database"}, "values": {"barrier_eV": 0.34, "path_crosses_the_crystal": "along a, or along a like direction in a separate row", "hops_calculated_in_DFT": [{"between": "form A and form B", "atoms_move_in_step": false, "atoms_move_by_Å": [1.78, 1.48], "saddle_above_the_lowest_form_eV": 0.27}, {"between": "form A and form B", "atoms_move_by_Å": [1.47, 1.36], "saddle_above_the_lowest_form_eV": 0.34}], "energy_above_the_lowest_form_eV": {"form A": 0.0, "form B": 0.26}, "neighbours_of_the_ion_that_moves_farthest": {"at_the_limiting_saddle": "1 O at 2.14 Å and 2 S at 2.35 to 2.61 Å", "nearest_other_atom_there": "Cd at 2.91 Å", "nearest_O_there_had_they_not_moved": "2.10 Å"}, "size_correction_in_the_barrier_eV": -0.04, "by_the_learned_potential_alone": {"barrier_eV": 0.21, "energies_along_the_limiting_hop_without_size_correction_eV": [0.0, 0.07, 0.14, 0.2, 0.25, 0.23, 0.19], "limiting_hop_bows_by_Å": 0.2}}, "ground_state": {"method": "r²SCAN", "program": "dft", "energy_above_hull_meV_per_atom": 72, "magnetic_order": "none"}, "notes_on_the_results": {"notes": ["The supercell has 64 atoms and repeats every 11.0 Å, with the crystal's lattice held. The interstitial is made by adding Cd²⁺, against a uniform background charge, so no polaron goes with it. The lattice is r²SCAN's, and HSE06's own could give another barrier. The potential has no notion of charge, so its own energies may be those of another charge.", "As the potential relaxes it, without DFT, the interstitial can rest in several forms. Form A is at (0.25, 0.25, 0.38), with 2 O at 2.23 Å and 2 S at 2.47 Å. Form B, which is 0.14 eV higher, is a pair of Cd atoms 2.89 Å apart, in place of one on a site of Cd. Form C, which is 0.24 eV higher, is at (0.00, 0.00, 0.25), with 3 O at 2.51 to 2.56 Å, 3 S at 2.61 to 2.66 Å and 4 Cd at 2.78 to 2.84 Å. Form D, which is 0.28 eV higher, is a pair of Cd atoms 2.87 Å apart, in place of one on a site of Cd.", "For comparison, r²SCAN by the DFT code puts the limiting saddle 0.26 eV above the same form of the interstitial, with the same correction for the cell's size, where HSE06 has 0.34. r²SCAN's forces were already small for the interstitial, which it left as the potential had relaxed it.", "On the interstitial as the potential had relaxed it, HSE06 found forces of 0.11 eV/Å (rms), and took 1 step, which moved atoms by up to 0.06 Å. On the saddle as r²SCAN had relaxed it, HSE06 found forces of 0.06 eV/Å (rms), and took 1 step, which moved atoms by up to 0.06 Å.", "Of 34 candidate hops, the potential has a finished band for 18. The search dropped 11 of the 34 beforehand, for lying over about 5 eV halfway or for sliding to another resting place. With no correction for the cell's size, it has the limiting hop's top at 0.25 eV. The lowest hops that this calculation left to the potential are one from form A to form D, in which 2 atoms move together, by 1.69 and 1.64 Å, with its top at 0.30 eV; one from form C to form D, of 1.30 Å, at 0.33 eV; one from form C to form B, in which 2 atoms move together, by 1.36 and 1.17 Å, at 0.34 eV. Those with no finished band include one from form C to form C, in which 2 atoms move, by 2.22 and 2.22 Å, whose roughly relaxed middle lies at 0.38 eV.", "HSE06's barrier was sought only for the easiest path. In the semilocal functional, the easiest path takes 0.26 eV, and joining hops into one network in all three directions takes 0.32 eV without a size correction, by a calculation that rests partly on structures which only the potential relaxed.", "In the supercell the potential has 0.25 eV for the saddle that limits its own easiest path, and on the same structures, with no atom moved, a second potential, PET-OMat, has 0.29 eV."]}, "run_times": {"this_property": ["HSE06 single point (8 atoms, 75 k-points): 16 s on 16 vCPUs (AMD EPYC).", "HSE06 single point, 8 runs (65 atoms, 9 k-points, charged cell): 2.4 to 3.1 min each on 32 vCPUs (AMD EPYC), summing to 22 min.", "r²SCAN single point (8 atoms, 75 k-points): 10 s on 4 vCPUs (Intel Xeon Platinum 8259CL).", "The learned potential PET-MAD, relaxations and nudged elastic bands for an interstitial's hops, then single points of the smaller cell in PET-OMat (65 atoms, at least 18 paths, minima and saddles relaxed again with 321 atoms): 19 min on 16 vCPUs (AMD EPYC).", "The learned potential PET-MAD, finite-difference Hessian to precondition DFT's steps, 4 runs (65 atoms): 59 to 62 s each on 4 vCPUs (AMD EPYC), summing to 4.0 min.", "r²SCAN single point, 5 runs (65 atoms, 9 k-points, charged cell): 26 to 37 s each on 16 vCPUs (AMD EPYC), summing to 2.6 min.", "Together these used 18 vCPU-hours."]}}